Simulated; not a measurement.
{"formula": "SrSO4", "space_group": "Pnma", "property": "spin–orbit splittings at the band edges", "method": {"name": "r²SCAN with spin–orbit coupling", "program": "dft", "known_error": "In our tests on 11 semiconductors with no atom heavier than tellurium, r²SCAN's split-off energies were typically 5% under the measured ones (in Carrier and Wei, arXiv:cond-mat/0403409), while its gaps are usually too narrow, and its spin splittings have had only one test against measurement (Sakano et al., arXiv:1205.3005)."}, "notes": ["The bands, and so the gap, were made self-consistent with spin–orbit coupling, with no atom moved.", "The crystal has an inversion, which with time reversal keeps every level twofold, so no band's spins are split.", "Coordinates of k are in the reciprocal axes of the conventional cell.", "The remaining notes are on the crystal's structure and ground state.", "A crystal with this formula and space group has been made, but this one began from another, predicted structure, and needn't have the same arrangement of atoms.", "The gap in r²SCAN is typically 20 to 30% too narrow, by our tests."], "values": {"r²SCAN_gap_without_the_coupling_eV": 6.59, "r²SCAN_gap_with_the_coupling_eV": 6.59, "valence_top_at": "zone-boundary point k = (0, 0.5, 0.5)", "conduction_bottom_at": "Γ", "valence_spin_splitting_meV": 0, "valence_spin_splitting_coefficient_α_eV_Å": 0, "conduction_spin_splitting_meV": 0, "conduction_spin_splitting_coefficient_α_eV_Å": 0}, "structure": {"cell": {"a": 13.974, "b": 5.2, "c": 4.634}, "sites": [["Sr", "4c", 0.0959, 0.25, 0.2171], ["S", "4c", 0.3671, 0.25, 0.1497], ["O", "4c", 0.2705, 0.25, 0.2669], ["O", "4c", 0.3679, 0.25, 0.831], ["O", "8d", 0.0783, 0.5181, 0.7473]], "relaxed_in": "r²SCAN", "starting_structure": "a calculated one from the Alexandria database"}, "ground_state": {"method": "r²SCAN", "program": "dft", "energy_above_hull_meV_per_atom": 43, "magnetic_order": "none"}, "notes_on_the_results": {"notes": ["Without the coupling, neither edge is a threefold level that lies clear of the other bands, so no split-off energy is given.", "The remaining notes are on the crystal's structure and ground state.", "The crystal lies 43 meV per atom above another structure of this formula, one built by analogy with a form of SrSeO₄, in space group P2_1/c."]}, "run_times": {"this_property": ["r²SCAN+SOC single point with band energies (24 atoms, 32 k-points, with a search for the band edges over many further k-points): 18 s on 16 vCPUs (AMD EPYC)."]}}